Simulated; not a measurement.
{"material": "amorphous Ti₀.₈Tb₀.₂O₁.₁₆N₀.₅ on GaN", "family": "amorphous insulators on GaN and silicon carbide", "design": {"channel": "GaN", "host": "Ti", "guest": "Tb", "share": 0.2, "nitrogen": 0.3}, "what": "one periodic stack of amorphous Ti₀.₈Tb₀.₂O₁.₁₆N₀.₅ and GaN(0001), with two interfaces", "formula": "Ga120Tb8Ti32H18N142O52", "method": "Quenched from the melt with the learned potential PET-MAD, and partly relaxed in r²SCAN (our DFT code) with the channel's inner planes held. The barriers use this stack's line-up, HSE06 edges for the channel, and dielectric-dependent PBE0 edges for the vibrating glass. The channel is two mirrored halves, whose backs are capped with hydrogen and face each other across a gap.", "check_against_measurements": {"summary": "Barriers for holes were compared with 18 photoemission values from three groups, mostly of simple oxides on GaN. A change of insulator within one group's values was 0.63 eV off, against 1.03 eV for predicting no change, but among the metal oxides alone it was hardly better than predicting no change. Barriers for electrons failed the same check (1.6 eV off, no better than no change), and oxynitrides, the interface's own dipole and the other properties are unchecked.", "properties": {"barrier for holes": {"bar": "missed, with an error in a change of 0.63 eV, where 0.5 was allowed and predicting no change gives 1.03", "least_change_taken_as_resolved": "0.65 eV"}}, "failed": {"barrier for electrons": "an error in a change of 1.63 eV, against a bar of 0.50 and 1.60 for predicting no change"}}, "known_limit": "Against 12 measured cases on GaN and SiC, ten of this method's conduction edges were within about 0.8 eV, as often high as low. MgO's was about 3 eV too low, and that of an oxide of Al and Ti 1.5 eV too high. So a change in the barrier for electrons between insulators was no better than predicting none. Where our DFT code holds a lanthanide's 4f shell in the core, it uses pslibrary's PAW files with an added f projector. That projector was set by agreement with VASP, so a repeat in VASP isn't wholly independent.", "caveats": ["The learned potential treated Tb as Y. DFT has Tb with its 4f shell in the core, so the edges leave out any 4f levels.", "By our own rule, a cell is partly crystallised if its cations' strongest Bragg peak is over half a perfect crystal's. Glassy ones have 0.15 to 0.4 of it, and some lie between.", "The hybrid's gaps of these glasses can miss those of real films by about 2 eV either way. Silica's is 9.9 eV against a measured 8.9 (Afanas'ev and Stesmans, 2000), and MgO's barriers on GaN are 2.3 eV for holes and 0.1 for electrons, against a measured 1.2 and 2.8 (Supardan and colleagues, 2019)."], "against_photoemission": "This very pair wasn't compared. In the check's TiO₂ on GaN, the insulator's conduction edge over the channel's valence edge is 0.53 eV above one group's measured value, and the barrier for holes is 0.34 eV above one group's measured value. Nitrogen moves the valence edge, and this design may miss by another amount.", "quench_ps": 13.8, "partly_crystallised": false, "strongest_bragg_peak_of_the_cations": 0.269, "barriers_ev": {"electrons": 0.323, "holes": -0.278}, "r2scan_gap_at_one_k_point_ev": 1.623, "largest_force_left_ev_angstrom": 0.034, "structure_from_learned_potential": {"lattice_angstrom": [[9.567, 5.524, 0.0], [-9.567, 5.524, 0.0], [0.0, 0.0, 44.508]], "sites_fractional": [["Ga", 0.0002, 0.5027, 0.6305], ["Ga", 0.165, 0.8342, 0.63], ["Ga", 0.0014, 0.0027, 0.6299], ["Ga", 0.1663, 0.3345, 0.6302], ["Ga", 0.3309, 0.6666, 0.6312], ["Ga", 0.3347, 0.1674, 0.6279], ["Ga", 0.5013, 0.5023, 0.6308], ["Ga", 0.6684, 0.8382, 0.6305], ["Ga", 0.5016, 0.0001, 0.6322], ["Ga", 0.6676, 0.334, 0.6303], ["Ga", 0.8333, 0.6684, 0.6311], ["Ga", 0.8329, 0.1708, 0.6303], ["N", 0.1664, 0.6684, 0.6163], ["N", 0.3344, 0.9988, 0.6162], ["N", 0.167, 0.1693, 0.6151], ["N", 0.3339, 0.501, 0.6164], ["N", 0.4984, 0.8301, 0.6164], ["N", 0.5016, 0.3362, 0.616], ["N", 0.6668, 0.6693, 0.6165], ["N", 0.8345, 0.0043, 0.6162], ["N", 0.6668, 0.1686, 0.6157], ["N", 0.8351, 0.5032, 0.6159], ["N", 0.9986, 0.8346, 0.6156], ["N", 0.0006, 0.3365, 0.6161], ["Ga", 0.1669, 0.6669, 0.5722], ["Ga", 0.3341, 0.9993, 0.5722], ["Ga", 0.1665, 0.1671, 0.5716], ["Ga", 0.3337, 0.5004, 0.5724], ["Ga", 0.4999, 0.8329, 0.5725], ["Ga", 0.5009, 0.3342, 0.572], ["Ga", 0.6667, 0.667, 0.5724], ["Ga", 0.8335, 0.0006, 0.5722], ["Ga", 0.6665, 0.1667, 0.5722], ["Ga", 0.8338, 0.5007, 0.5722], ["Ga", 0.9996, 0.8332, 0.572], ["Ga", 0.9999, 0.3337, 0.5721], ["N", 0.0, 0.5, 0.5577], ["N", 0.1667, 0.8333, 0.5577], ["N", 0.0, 0.0, 0.5577], ["N", 0.1667, 0.3333, 0.5577], ["N", 0.3333, 0.6667, 0.5577], ["N", 0.3333, 0.1667, 0.5577], ["N", 0.5, 0.5, 0.5577], ["N", 0.6667, 0.8333, 0.5577], ["N", 0.5, 0.0, 0.5577], ["N", 0.6667, 0.3333, 0.5577], ["N", 0.8333, 0.6667, 0.5577], ["N", 0.8333, 0.1667, 0.5577], ["Ga", 0.0, 0.5, 0.5137], ["Ga", 0.1667, 0.8333, 0.5137], ["Ga", 0.0, 0.0, 0.5137], ["Ga", 0.1667, 0.3333, 0.5137], ["Ga", 0.3333, 0.6667, 0.5137], ["Ga", 0.3333, 0.1667, 0.5137], ["Ga", 0.5, 0.5, 0.5137], ["Ga", 0.6667, 0.8333, 0.5137], ["Ga", 0.5, 0.0, 0.5137], ["Ga", 0.6667, 0.3333, 0.5137], ["Ga", 0.8333, 0.6667, 0.5137], ["Ga", 0.8333, 0.1667, 0.5137], ["N", 0.1667, 0.6667, 0.4993], ["N", 0.3333, 1.0, 0.4993], ["N", 0.1667, 0.1667, 0.4993], ["N", 0.3333, 0.5, 0.4993], ["N", 0.5, 0.8333, 0.4993], ["N", 0.5, 0.3333, 0.4993], ["N", 0.6667, 0.6667, 0.4993], ["N", 0.8333, 1.0, 0.4993], ["N", 0.6667, 0.1667, 0.4993], ["N", 0.8333, 0.5, 0.4993], ["N", 0.0, 0.8333, 0.4993], ["N", 1.0, 0.3333, 0.4993], ["Ga", 0.1667, 0.6667, 0.4553], ["Ga", 0.3333, 1.0, 0.4553], ["Ga", 0.1667, 0.1667, 0.4553], ["Ga", 0.3333, 0.5, 0.4553], ["Ga", 0.5, 0.8333, 0.4553], ["Ga", 0.5, 0.3333, 0.4553], ["Ga", 0.6667, 0.6667, 0.4553], ["Ga", 0.8333, 1.0, 0.4553], ["Ga", 0.6667, 0.1667, 0.4553], ["Ga", 0.8333, 0.5, 0.4553], ["Ga", 0.0, 0.8333, 0.4553], ["Ga", 1.0, 0.3333, 0.4553], ["N", 0.0, 0.5, 0.441], ["N", 0.1667, 0.8333, 0.441], ["N", 0.0, 0.0, 0.441], ["N", 0.1667, 0.3333, 0.441], ["N", 0.3333, 0.6667, 0.441], ["N", 0.3333, 0.1667, 0.441], ["N", 0.5, 0.5, 0.441], ["N", 0.6667, 0.8333, 0.441], ["N", 0.5, 0.0, 0.441], ["N", 0.6667, 0.3333, 0.441], ["N", 0.8333, 0.6667, 0.441], ["N", 0.8333, 0.1667, 0.441], ["Ga", 0.0, 0.5, 0.397], ["Ga", 0.1667, 0.8333, 0.397], ["Ga", 0.0, 0.0, 0.397], ["Ga", 0.1667, 0.3333, 0.397], ["Ga", 0.3333, 0.6667, 0.397], ["Ga", 0.3333, 0.1667, 0.397], ["Ga", 0.5, 0.5, 0.397], ["Ga", 0.6667, 0.8333, 0.397], ["Ga", 0.5, 0.0, 0.397], ["Ga", 0.6667, 0.3333, 0.397], ["Ga", 0.8333, 0.6667, 0.397], ["Ga", 0.8333, 0.1667, 0.397], ["N", 0.1667, 0.6667, 0.3826], ["N", 0.3333, 1.0, 0.3826], ["N", 0.1667, 0.1667, 0.3826], ["N", 0.3333, 0.5, 0.3826], ["N", 0.5, 0.8333, 0.3826], ["N", 0.5, 0.3333, 0.3826], ["N", 0.6667, 0.6667, 0.3826], ["N", 0.8333, 1.0, 0.3826], ["N", 0.6667, 0.1667, 0.3826], ["N", 0.8333, 0.5, 0.3826], ["N", 0.0, 0.8333, 0.3826], ["N", 1.0, 0.3333, 0.3826], ["H", 0.3333, 1.0, 0.3597], ["H", 0.1667, 0.1667, 0.3597], ["H", 0.3333, 0.5, 0.3597], ["H", 0.5, 0.8333, 0.3597], ["H", 0.6667, 0.6667, 0.3597], ["H", 0.6667, 0.1667, 0.3597], ["H", 0.8333, 0.5, 0.3597], ["H", 0.0, 0.8333, 0.3597], ["H", 1.0, 0.3333, 0.3597], ["Ga", 0.9974, 0.5013, 0.0007], ["Ga", 0.1649, 0.8318, 0.9993], ["Ga", 0.0029, 0.002, 0.0007], ["Ga", 0.1664, 0.3343, 0.9984], ["Ga", 0.3322, 0.6664, 0.0018], ["Ga", 0.3301, 0.1627, 0.9981], ["Ga", 0.494, 0.4962, 0.0007], ["Ga", 0.6648, 0.8333, 0.0073], ["Ga", 0.4997, 0.0031, 0.9989], ["Ga", 0.6641, 0.3326, 0.0009], ["Ga", 0.8303, 0.6649, 0.9978], ["Ga", 0.8329, 0.1702, 0.9991], ["N", 0.1655, 0.6661, 0.0147], ["N", 0.3318, 0.9979, 0.0144], ["N", 0.1673, 0.1699, 0.0141], ["N", 0.3315, 0.5, 0.0149], ["N", 0.499, 0.8348, 0.0152], ["N", 0.4946, 0.3299, 0.0145], ["N", 0.6646, 0.6652, 0.0142], ["N", 0.8329, 0.002, 0.0136], ["N", 0.6665, 0.1669, 0.0142], ["N", 0.8309, 0.5009, 0.0147], ["N", 0.9961, 0.8311, 0.0139], ["N", 0.9993, 0.3337, 0.0143], ["Ga", 0.166, 0.6668, 0.0585], ["Ga", 0.3331, 0.0001, 0.0579], ["Ga", 0.168, 0.1681, 0.0579], ["Ga", 0.3327, 0.4994, 0.0585], ["Ga", 0.4984, 0.834, 0.0593], ["Ga", 0.4985, 0.3319, 0.0582], ["Ga", 0.6669, 0.6648, 0.0589], ["Ga", 0.8351, 0.0023, 0.0588], ["Ga", 0.6668, 0.1669, 0.0581], ["Ga", 0.8331, 0.5002, 0.0583], ["Ga", 0.9997, 0.8325, 0.0579], ["Ga", 0.0007, 0.3338, 0.058], ["N", 0.0, 0.5, 0.0727], ["N", 0.1667, 0.8333, 0.0727], ["N", 0.0, 0.0, 0.0727], ["N", 0.1667, 0.3333, 0.0727], ["N", 0.3333, 0.6667, 0.0727], ["N", 0.3333, 0.1667, 0.0727], ["N", 0.5, 0.5, 0.0727], ["N", 0.6667, 0.8333, 0.0727], ["N", 0.5, 0.0, 0.0727], ["N", 0.6667, 0.3333, 0.0727], ["N", 0.8333, 0.6667, 0.0727], ["N", 0.8333, 0.1667, 0.0727], ["Ga", 0.0, 0.5, 0.1167], ["Ga", 0.1667, 0.8333, 0.1167], ["Ga", 0.0, 0.0, 0.1167], ["Ga", 0.1667, 0.3333, 0.1167], ["Ga", 0.3333, 0.6667, 0.1167], ["Ga", 0.3333, 0.1667, 0.1167], ["Ga", 0.5, 0.5, 0.1167], ["Ga", 0.6667, 0.8333, 0.1167], ["Ga", 0.5, 0.0, 0.1167], ["Ga", 0.6667, 0.3333, 0.1167], ["Ga", 0.8333, 0.6667, 0.1167], ["Ga", 0.8333, 0.1667, 0.1167], ["N", 0.1667, 0.6667, 0.1311], ["N", 0.3333, 1.0, 0.1311], ["N", 0.1667, 0.1667, 0.1311], ["N", 0.3333, 0.5, 0.1311], ["N", 0.5, 0.8333, 0.1311], ["N", 0.5, 0.3333, 0.1311], ["N", 0.6667, 0.6667, 0.1311], ["N", 0.8333, 1.0, 0.1311], ["N", 0.6667, 0.1667, 0.1311], ["N", 0.8333, 0.5, 0.1311], ["N", 0.0, 0.8333, 0.1311], ["N", 1.0, 0.3333, 0.1311], ["Ga", 0.1667, 0.6667, 0.1751], ["Ga", 0.3333, 1.0, 0.1751], ["Ga", 0.1667, 0.1667, 0.1751], ["Ga", 0.3333, 0.5, 0.1751], ["Ga", 0.5, 0.8333, 0.1751], ["Ga", 0.5, 0.3333, 0.1751], ["Ga", 0.6667, 0.6667, 0.1751], ["Ga", 0.8333, 1.0, 0.1751], ["Ga", 0.6667, 0.1667, 0.1751], ["Ga", 0.8333, 0.5, 0.1751], ["Ga", 0.0, 0.8333, 0.1751], ["Ga", 1.0, 0.3333, 0.1751], ["N", 0.0, 0.5, 0.1894], ["N", 0.1667, 0.8333, 0.1894], ["N", 0.0, 0.0, 0.1894], ["N", 0.1667, 0.3333, 0.1894], ["N", 0.3333, 0.6667, 0.1894], ["N", 0.3333, 0.1667, 0.1894], ["N", 0.5, 0.5, 0.1894], ["N", 0.6667, 0.8333, 0.1894], ["N", 0.5, 0.0, 0.1894], ["N", 0.6667, 0.3333, 0.1894], ["N", 0.8333, 0.6667, 0.1894], ["N", 0.8333, 0.1667, 0.1894], ["Ga", 0.0, 0.5, 0.2334], ["Ga", 0.1667, 0.8333, 0.2334], ["Ga", 0.0, 0.0, 0.2334], ["Ga", 0.1667, 0.3333, 0.2334], ["Ga", 0.3333, 0.6667, 0.2334], ["Ga", 0.3333, 0.1667, 0.2334], ["Ga", 0.5, 0.5, 0.2334], ["Ga", 0.6667, 0.8333, 0.2334], ["Ga", 0.5, 0.0, 0.2334], ["Ga", 0.6667, 0.3333, 0.2334], ["Ga", 0.8333, 0.6667, 0.2334], ["Ga", 0.8333, 0.1667, 0.2334], ["N", 0.1667, 0.6667, 0.2478], ["N", 0.3333, 1.0, 0.2478], ["N", 0.1667, 0.1667, 0.2478], ["N", 0.3333, 0.5, 0.2478], ["N", 0.5, 0.8333, 0.2478], ["N", 0.5, 0.3333, 0.2478], ["N", 0.6667, 0.6667, 0.2478], ["N", 0.8333, 1.0, 0.2478], ["N", 0.6667, 0.1667, 0.2478], ["N", 0.8333, 0.5, 0.2478], ["N", 0.0, 0.8333, 0.2478], ["N", 1.0, 0.3333, 0.2478], ["H", 0.3333, 1.0, 0.2707], ["H", 0.1667, 0.1667, 0.2707], ["H", 0.3333, 0.5, 0.2707], ["H", 0.5, 0.8333, 0.2707], ["H", 0.6667, 0.6667, 0.2707], ["H", 0.6667, 0.1667, 0.2707], ["H", 0.8333, 0.5, 0.2707], ["H", 0.0, 0.8333, 0.2707], ["H", 1.0, 0.3333, 0.2707], ["O", 0.0275, 0.308, 0.786], ["Ti", 0.4368, 0.7781, 0.805], ["Ti", 0.8266, 0.3338, 0.6978], ["O", 0.0406, 0.1429, 0.8406], ["Ti", 0.3705, 0.1909, 0.7439], ["O", 0.7334, 0.086, 0.7768], ["N", 0.0099, 0.8603, 0.9123], ["O", 0.1403, 0.834, 0.6719], ["O", 0.8356, 0.5073, 0.7162], ["O", 0.8504, 0.1928, 0.9573], ["O", 0.3049, 0.1238, 0.9578], ["O", 0.4745, 0.8487, 0.9047], ["O", 0.1395, 0.6764, 0.7245], ["N", 0.3944, 0.8769, 0.7731], ["N", 0.0098, 0.0087, 0.673], ["N", 0.7132, 0.1949, 0.7251], ["Ti", 0.97, 0.6909, 0.9339], ["N", 0.8433, 0.3966, 0.7788], ["Ti", 0.0051, 0.359, 0.9408], ["O", 0.4631, 0.6985, 0.8489], ["Ti", 0.7162, 0.3808, 0.8092], ["O", 0.5034, 0.4999, 0.6737], ["O", 0.4861, 0.3459, 0.7189], ["Ti", 0.1957, 0.9751, 0.9339], ["Ti", 0.4077, 0.3021, 0.8071], ["O", 0.3085, 0.6416, 0.6732], ["N", 0.1582, 0.8142, 0.9566], ["Ti", 0.4949, 0.2859, 0.8727], ["Tb", 0.313, 0.4718, 0.8592], ["O", 0.0164, 0.0156, 0.9597], ["N", 0.5806, 0.9074, 0.7303], ["Tb", 0.0337, 0.4951, 0.8131], ["O", 0.7857, 0.2733, 0.8334], ["O", 0.5308, 0.2329, 0.832], ["Ti", 0.34, 0.9959, 0.8034], ["O", 0.4837, 0.9463, 0.8288], ["Ti", 0.2373, 0.8385, 0.7488], ["O", 0.4896, 0.494, 0.9589], ["Ti", 0.3165, 0.525, 0.9356], ["O", 0.9965, 0.8264, 0.7178], ["Ti", 0.1812, 0.015, 0.6911], ["N", 0.8235, 0.6675, 0.6743], ["O", 0.5729, 0.7481, 0.7905], ["Ti", 0.1741, 0.0481, 0.8518], ["Ti", 0.8382, 0.8271, 0.6957], ["N", 0.17, 0.3692, 0.9563], ["Ti", 0.8737, 0.2707, 0.76], ["O", 0.3049, 0.1913, 0.8783], ["Ti", 0.6388, 0.1177, 0.849], ["O", 0.0111, 0.5101, 0.6735], ["O", 0.5771, 0.1613, 0.8839], ["Ti", 0.1598, 0.4876, 0.6953], ["O", 0.7022, 0.7286, 0.7237], ["O", 0.4927, 0.4284, 0.8488], ["O", 0.3545, 0.6806, 0.9596], ["O", 0.7417, 0.9068, 0.9252], ["Tb", 0.3169, 0.8095, 0.8674], ["O", 0.6911, 0.8503, 0.6731], ["N", 0.7438, 0.0502, 0.8692], ["O", 0.914, 0.5788, 0.8986], ["Ti", 0.9278, 0.9689, 0.9244], ["Ti", 0.9351, 0.1837, 0.8687], ["O", 0.3179, 0.16, 0.6695], ["Tb", 0.5002, 0.705, 0.7028], ["O", 0.0105, 0.8657, 0.8411], ["N", 0.5385, 0.9919, 0.6722], ["O", 0.9984, 0.3523, 0.7214], ["O", 0.8334, 0.7694, 0.7905], ["Ti", 0.0214, 0.1559, 0.6978], ["N", 0.1886, 0.1764, 0.7155], ["Ti", 0.6318, 0.4709, 0.9411], ["O", 0.9031, 0.307, 0.9022], ["Ti", 0.6731, 0.4821, 0.6947], ["O", 0.4337, 0.5557, 0.9034], ["N", 0.5064, 0.9888, 0.9571], ["N", 0.1643, 0.3415, 0.6736], ["O", 0.7527, 0.7061, 0.865], ["Ti", 0.0139, 0.8964, 0.7981], ["Tb", 0.68, 0.0873, 0.9199], ["Ti", 0.3297, 0.3517, 0.6975], ["O", 0.3155, 0.4924, 0.7181], ["O", 0.9938, 0.0345, 0.7801], ["Tb", 0.7644, 0.8978, 0.7618], ["O", 0.6455, 0.3369, 0.9599], ["Tb", 0.6495, 0.6281, 0.8191], ["O", 0.8703, 0.023, 0.7197], ["Ti", 0.9061, 0.6801, 0.8609], ["O", 0.063, 0.3908, 0.8542], ["N", 0.1552, 0.8626, 0.7825], ["Ti", 0.0288, 0.4943, 0.8848], ["Ti", 0.5774, 0.0441, 0.7537], ["O", 0.2914, 0.0013, 0.7248], ["O", 0.2961, 0.262, 0.7688], ["N", 0.8072, 0.6406, 0.9549], ["Ti", 0.9986, 0.6791, 0.6996], ["O", 0.5921, 0.4075, 0.9031], ["N", 0.1723, 0.5295, 0.9097], ["Ti", 0.1253, 0.2197, 0.8011], ["O", 0.2962, 0.9271, 0.9084], ["O", 0.85, 0.1897, 0.6731], ["Tb", 0.609, 0.7653, 0.8881], ["O", 0.9855, 0.4978, 0.9585], ["O", 0.9995, 0.127, 0.9003], ["Ti", 0.68, 0.0261, 0.695], ["O", 0.2781, 0.9602, 0.8474], ["N", 0.456, 0.1406, 0.7746], ["O", 0.2592, 0.6461, 0.8117], ["N", 0.2862, 0.3733, 0.8148], ["O", 0.0912, 0.6483, 0.8574], ["N", 0.8293, 0.5473, 0.8309], ["Ti", 0.3681, 0.8465, 0.9381], ["N", 0.6894, 0.3562, 0.6725], ["O", 0.5891, 0.4377, 0.7925], ["N", 0.2316, 0.1033, 0.8134]]}, "structure_after_r2scan": {"lattice_angstrom": [[9.567, 5.524, 0.0], [-9.567, 5.524, 0.0], [0.0, 0.0, 44.508]], "sites_fractional": [["Ga", 0.0008, 0.5023, 0.6307], ["Ga", 0.1653, 0.8333, 0.6301], ["Ga", 0.0015, 0.0015, 0.6297], ["Ga", 0.1668, 0.3336, 0.6301], ["Ga", 0.3313, 0.6655, 0.631], ["Ga", 0.3344, 0.1664, 0.6282], ["Ga", 0.5014, 0.5012, 0.631], ["Ga", 0.6681, 0.8364, 0.6304], ["Ga", 0.5023, 0.9993, 0.6322], ["Ga", 0.6681, 0.3333, 0.6303], ["Ga", 0.8338, 0.6674, 0.6309], ["Ga", 0.8331, 0.17, 0.6303], ["N", 0.167, 0.6678, 0.6163], ["N", 0.3347, 0.9984, 0.6163], ["N", 0.1673, 0.1684, 0.6151], ["N", 0.3346, 0.5001, 0.6164], ["N", 0.4987, 0.8295, 0.6163], ["N", 0.5016, 0.3351, 0.6161], ["N", 0.6668, 0.668, 0.6164], ["N", 0.8342, 0.0034, 0.6162], ["N", 0.6673, 0.168, 0.6156], ["N", 0.8356, 0.5023, 0.6159], ["N", 0.9992, 0.8338, 0.6154], ["N", 0.0009, 0.336, 0.6161], ["Ga", 0.1668, 0.6668, 0.5723], ["Ga", 0.334, 0.9993, 0.5724], ["Ga", 0.1664, 0.167, 0.5717], ["Ga", 0.3338, 0.5003, 0.5724], ["Ga", 0.4997, 0.8328, 0.5726], ["Ga", 0.5007, 0.3341, 0.5721], ["Ga", 0.6667, 0.6669, 0.5725], ["Ga", 0.8333, 0.0006, 0.5722], ["Ga", 0.6666, 0.1667, 0.5722], ["Ga", 0.8339, 0.5005, 0.5723], ["Ga", 0.9996, 0.8331, 0.572], ["Ga", 1.0, 0.3338, 0.5722], ["N", 0.0, 0.5, 0.5577], ["N", 0.1667, 0.8333, 0.5577], ["N", 0.0, 0.0, 0.5577], ["N", 0.1667, 0.3333, 0.5577], ["N", 0.3333, 0.6667, 0.5577], ["N", 0.3333, 0.1667, 0.5577], ["N", 0.5, 0.5, 0.5577], ["N", 0.6667, 0.8333, 0.5577], ["N", 0.5, 0.0, 0.5577], ["N", 0.6667, 0.3333, 0.5577], ["N", 0.8333, 0.6667, 0.5577], ["N", 0.8333, 0.1667, 0.5577], ["Ga", 0.0, 0.5, 0.5137], ["Ga", 0.1667, 0.8333, 0.5137], ["Ga", 0.0, 0.0, 0.5137], ["Ga", 0.1667, 0.3333, 0.5137], ["Ga", 0.3333, 0.6667, 0.5137], ["Ga", 0.3333, 0.1667, 0.5137], ["Ga", 0.5, 0.5, 0.5137], ["Ga", 0.6667, 0.8333, 0.5137], ["Ga", 0.5, 0.0, 0.5137], ["Ga", 0.6667, 0.3333, 0.5137], ["Ga", 0.8333, 0.6667, 0.5137], ["Ga", 0.8333, 0.1667, 0.5137], ["N", 0.1667, 0.6667, 0.4993], ["N", 0.3333, 1.0, 0.4993], ["N", 0.1667, 0.1667, 0.4993], ["N", 0.3333, 0.5, 0.4993], ["N", 0.5, 0.8333, 0.4993], ["N", 0.5, 0.3333, 0.4993], ["N", 0.6667, 0.6667, 0.4993], ["N", 0.8333, 1.0, 0.4993], ["N", 0.6667, 0.1667, 0.4993], ["N", 0.8333, 0.5, 0.4993], ["N", 0.0, 0.8333, 0.4993], ["N", 1.0, 0.3333, 0.4993], ["Ga", 0.1667, 0.6667, 0.4553], ["Ga", 0.3333, 1.0, 0.4553], ["Ga", 0.1667, 0.1667, 0.4553], ["Ga", 0.3333, 0.5, 0.4553], ["Ga", 0.5, 0.8333, 0.4553], ["Ga", 0.5, 0.3333, 0.4553], ["Ga", 0.6667, 0.6667, 0.4553], ["Ga", 0.8333, 1.0, 0.4553], ["Ga", 0.6667, 0.1667, 0.4553], ["Ga", 0.8333, 0.5, 0.4553], ["Ga", 0.0, 0.8333, 0.4553], ["Ga", 1.0, 0.3333, 0.4553], ["N", 0.0, 0.5, 0.441], ["N", 0.1667, 0.8333, 0.441], ["N", 0.0, 0.0, 0.441], ["N", 0.1667, 0.3333, 0.441], ["N", 0.3333, 0.6667, 0.441], ["N", 0.3333, 0.1667, 0.441], ["N", 0.5, 0.5, 0.441], ["N", 0.6667, 0.8333, 0.441], ["N", 0.5, 0.0, 0.441], ["N", 0.6667, 0.3333, 0.441], ["N", 0.8333, 0.6667, 0.441], ["N", 0.8333, 0.1667, 0.441], ["Ga", 0.0, 0.5, 0.397], ["Ga", 0.1667, 0.8333, 0.397], ["Ga", 0.0, 0.0, 0.397], ["Ga", 0.1667, 0.3333, 0.397], ["Ga", 0.3333, 0.6667, 0.397], ["Ga", 0.3333, 0.1667, 0.397], ["Ga", 0.5, 0.5, 0.397], ["Ga", 0.6667, 0.8333, 0.397], ["Ga", 0.5, 0.0, 0.397], ["Ga", 0.6667, 0.3333, 0.397], ["Ga", 0.8333, 0.6667, 0.397], ["Ga", 0.8333, 0.1667, 0.397], ["N", 0.1667, 0.6667, 0.3826], ["N", 0.3333, 1.0, 0.3826], ["N", 0.1667, 0.1667, 0.3826], ["N", 0.3333, 0.5, 0.3826], ["N", 0.5, 0.8333, 0.3826], ["N", 0.5, 0.3333, 0.3826], ["N", 0.6667, 0.6667, 0.3826], ["N", 0.8333, 1.0, 0.3826], ["N", 0.6667, 0.1667, 0.3826], ["N", 0.8333, 0.5, 0.3826], ["N", 0.0, 0.8333, 0.3826], ["N", 1.0, 0.3333, 0.3826], ["H", 0.3333, 1.0, 0.3597], ["H", 0.1667, 0.1667, 0.3597], ["H", 0.3333, 0.5, 0.3597], ["H", 0.5, 0.8333, 0.3597], ["H", 0.6667, 0.6667, 0.3597], ["H", 0.6667, 0.1667, 0.3597], ["H", 0.8333, 0.5, 0.3597], ["H", 0.0, 0.8333, 0.3597], ["H", 1.0, 0.3333, 0.3597], ["Ga", 0.998, 0.5013, 0.0008], ["Ga", 0.1674, 0.8314, 0.9988], ["Ga", 0.0038, 0.0017, 0.0011], ["Ga", 0.1678, 0.3343, 0.998], ["Ga", 0.3341, 0.6654, 0.0017], ["Ga", 0.3306, 0.1615, 0.9976], ["Ga", 0.4957, 0.4956, 0.0002], ["Ga", 0.6653, 0.8328, 0.0066], ["Ga", 0.5005, 0.0017, 0.9984], ["Ga", 0.6649, 0.3318, 0.0009], ["Ga", 0.8315, 0.6643, 0.9975], ["Ga", 0.8333, 0.1691, 0.9996], ["N", 0.1673, 0.6652, 0.0146], ["N", 0.3332, 0.9977, 0.0142], ["N", 0.169, 0.17, 0.0141], ["N", 0.3332, 0.4991, 0.0148], ["N", 0.4998, 0.8341, 0.0153], ["N", 0.4955, 0.3292, 0.0143], ["N", 0.6657, 0.665, 0.0139], ["N", 0.8335, 0.0012, 0.0139], ["N", 0.6668, 0.166, 0.0143], ["N", 0.8314, 0.5003, 0.0148], ["N", 0.9981, 0.8306, 0.0137], ["N", 0.0005, 0.3338, 0.0142], ["Ga", 0.1664, 0.6668, 0.0583], ["Ga", 0.3332, 0.0, 0.0576], ["Ga", 0.1685, 0.1684, 0.0578], ["Ga", 0.3328, 0.4991, 0.0583], ["Ga", 0.4986, 0.834, 0.0592], ["Ga", 0.4985, 0.3317, 0.0579], ["Ga", 0.6669, 0.6647, 0.0586], ["Ga", 0.835, 0.002, 0.0588], ["Ga", 0.6664, 0.1665, 0.058], ["Ga", 0.8331, 0.5001, 0.0582], ["Ga", 0.9999, 0.8322, 0.0577], ["Ga", 0.0009, 0.3339, 0.0579], ["N", 0.0, 0.5, 0.0727], ["N", 0.1667, 0.8333, 0.0727], ["N", 0.0, 0.0, 0.0727], ["N", 0.1667, 0.3333, 0.0727], ["N", 0.3333, 0.6667, 0.0727], ["N", 0.3333, 0.1667, 0.0727], ["N", 0.5, 0.5, 0.0727], ["N", 0.6667, 0.8333, 0.0727], ["N", 0.5, 0.0, 0.0727], ["N", 0.6667, 0.3333, 0.0727], ["N", 0.8333, 0.6667, 0.0727], ["N", 0.8333, 0.1667, 0.0727], ["Ga", 0.0, 0.5, 0.1167], ["Ga", 0.1667, 0.8333, 0.1167], ["Ga", 0.0, 0.0, 0.1167], ["Ga", 0.1667, 0.3333, 0.1167], ["Ga", 0.3333, 0.6667, 0.1167], ["Ga", 0.3333, 0.1667, 0.1167], ["Ga", 0.5, 0.5, 0.1167], ["Ga", 0.6667, 0.8333, 0.1167], ["Ga", 0.5, 0.0, 0.1167], ["Ga", 0.6667, 0.3333, 0.1167], ["Ga", 0.8333, 0.6667, 0.1167], ["Ga", 0.8333, 0.1667, 0.1167], ["N", 0.1667, 0.6667, 0.1311], ["N", 0.3333, 1.0, 0.1311], ["N", 0.1667, 0.1667, 0.1311], ["N", 0.3333, 0.5, 0.1311], ["N", 0.5, 0.8333, 0.1311], ["N", 0.5, 0.3333, 0.1311], ["N", 0.6667, 0.6667, 0.1311], ["N", 0.8333, 1.0, 0.1311], ["N", 0.6667, 0.1667, 0.1311], ["N", 0.8333, 0.5, 0.1311], ["N", 0.0, 0.8333, 0.1311], ["N", 1.0, 0.3333, 0.1311], ["Ga", 0.1667, 0.6667, 0.1751], ["Ga", 0.3333, 1.0, 0.1751], ["Ga", 0.1667, 0.1667, 0.1751], ["Ga", 0.3333, 0.5, 0.1751], ["Ga", 0.5, 0.8333, 0.1751], ["Ga", 0.5, 0.3333, 0.1751], ["Ga", 0.6667, 0.6667, 0.1751], ["Ga", 0.8333, 1.0, 0.1751], ["Ga", 0.6667, 0.1667, 0.1751], ["Ga", 0.8333, 0.5, 0.1751], ["Ga", 0.0, 0.8333, 0.1751], ["Ga", 1.0, 0.3333, 0.1751], ["N", 0.0, 0.5, 0.1894], ["N", 0.1667, 0.8333, 0.1894], ["N", 0.0, 0.0, 0.1894], ["N", 0.1667, 0.3333, 0.1894], ["N", 0.3333, 0.6667, 0.1894], ["N", 0.3333, 0.1667, 0.1894], ["N", 0.5, 0.5, 0.1894], ["N", 0.6667, 0.8333, 0.1894], ["N", 0.5, 0.0, 0.1894], ["N", 0.6667, 0.3333, 0.1894], ["N", 0.8333, 0.6667, 0.1894], ["N", 0.8333, 0.1667, 0.1894], ["Ga", 0.0, 0.5, 0.2334], ["Ga", 0.1667, 0.8333, 0.2334], ["Ga", 0.0, 0.0, 0.2334], ["Ga", 0.1667, 0.3333, 0.2334], ["Ga", 0.3333, 0.6667, 0.2334], ["Ga", 0.3333, 0.1667, 0.2334], ["Ga", 0.5, 0.5, 0.2334], ["Ga", 0.6667, 0.8333, 0.2334], ["Ga", 0.5, 0.0, 0.2334], ["Ga", 0.6667, 0.3333, 0.2334], ["Ga", 0.8333, 0.6667, 0.2334], ["Ga", 0.8333, 0.1667, 0.2334], ["N", 0.1667, 0.6667, 0.2478], ["N", 0.3333, 1.0, 0.2478], ["N", 0.1667, 0.1667, 0.2478], ["N", 0.3333, 0.5, 0.2478], ["N", 0.5, 0.8333, 0.2478], ["N", 0.5, 0.3333, 0.2478], ["N", 0.6667, 0.6667, 0.2478], ["N", 0.8333, 1.0, 0.2478], ["N", 0.6667, 0.1667, 0.2478], ["N", 0.8333, 0.5, 0.2478], ["N", 0.0, 0.8333, 0.2478], ["N", 1.0, 0.3333, 0.2478], ["H", 0.3333, 1.0, 0.2707], ["H", 0.1667, 0.1667, 0.2707], ["H", 0.3333, 0.5, 0.2707], ["H", 0.5, 0.8333, 0.2707], ["H", 0.6667, 0.6667, 0.2707], ["H", 0.6667, 0.1667, 0.2707], ["H", 0.8333, 0.5, 0.2707], ["H", 0.0, 0.8333, 0.2707], ["H", 1.0, 0.3333, 0.2707], ["O", 0.0373, 0.3081, 0.7867], ["Ti", 0.4506, 0.7748, 0.8065], ["Ti", 0.8283, 0.3318, 0.6984], ["O", 0.0535, 0.1411, 0.8403], ["Ti", 0.3793, 0.1845, 0.7441], ["O", 0.7423, 0.0846, 0.7767], ["N", 0.0209, 0.8623, 0.9133], ["O", 0.1405, 0.8319, 0.6717], ["O", 0.8361, 0.5048, 0.7159], ["O", 0.85, 0.1913, 0.9581], ["O", 0.3076, 0.122, 0.9574], ["O", 0.4857, 0.8449, 0.9043], ["O", 0.1412, 0.6759, 0.7245], ["N", 0.3956, 0.8666, 0.7749], ["N", 0.0073, 0.0034, 0.6726], ["N", 0.714, 0.192, 0.7252], ["Ti", 0.976, 0.6881, 0.9343], ["N", 0.852, 0.3944, 0.7784], ["Ti", 0.002, 0.3549, 0.9419], ["O", 0.5063, 0.6993, 0.8468], ["Ti", 0.7252, 0.3796, 0.8089], ["O", 0.5047, 0.4966, 0.6738], ["O", 0.4871, 0.3407, 0.7186], ["Ti", 0.2072, 0.9714, 0.9331], ["Ti", 0.4198, 0.2986, 0.8069], ["O", 0.3107, 0.6388, 0.6728], ["N", 0.1654, 0.8103, 0.9563], ["Ti", 0.5033, 0.2814, 0.8724], ["Tb", 0.3239, 0.483, 0.8558], ["O", 0.0166, 0.0191, 0.9606], ["N", 0.5798, 0.9049, 0.7301], ["Tb", 0.0383, 0.4905, 0.8146], ["O", 0.8002, 0.2765, 0.8331], ["O", 0.541, 0.2304, 0.8314], ["Ti", 0.3487, 0.9887, 0.8036], ["O", 0.4977, 0.9415, 0.8295], ["Ti", 0.2438, 0.8351, 0.749], ["O", 0.4942, 0.4935, 0.9585], ["Ti", 0.3171, 0.5226, 0.9349], ["O", 0.9963, 0.8254, 0.7171], ["Ti", 0.1797, 0.0115, 0.6916], ["N", 0.8243, 0.6645, 0.6739], ["O", 0.5783, 0.7437, 0.7886], ["Ti", 0.1827, 0.043, 0.8514], ["Ti", 0.8397, 0.823, 0.6949], ["N", 0.1702, 0.3678, 0.9558], ["Ti", 0.8849, 0.2698, 0.7603], ["O", 0.3159, 0.1752, 0.8791], ["Ti", 0.6538, 0.1181, 0.8486], ["O", 0.0134, 0.5107, 0.6734], ["O", 0.5894, 0.1606, 0.8833], ["Ti", 0.1633, 0.4853, 0.6949], ["O", 0.7049, 0.7269, 0.7235], ["O", 0.4957, 0.4197, 0.8483], ["O", 0.3631, 0.6777, 0.96], ["O", 0.7522, 0.9081, 0.9254], ["Tb", 0.3231, 0.8021, 0.8671], ["O", 0.6895, 0.8459, 0.6729], ["N", 0.7591, 0.0528, 0.8685], ["O", 0.92, 0.5777, 0.8992], ["Ti", 0.9391, 0.9733, 0.9247], ["Ti", 0.9521, 0.1837, 0.8679], ["O", 0.3157, 0.1567, 0.6697], ["Tb", 0.5016, 0.6992, 0.7034], ["O", 0.0181, 0.8638, 0.8413], ["N", 0.5414, 0.9936, 0.672], ["O", 0.9989, 0.3511, 0.7212], ["O", 0.8404, 0.7685, 0.7906], ["Ti", 0.0188, 0.1517, 0.6969], ["N", 0.1843, 0.171, 0.7152], ["Ti", 0.6349, 0.467, 0.941], ["O", 0.9128, 0.3106, 0.9035], ["Ti", 0.6722, 0.4768, 0.6947], ["O", 0.4309, 0.5468, 0.9024], ["N", 0.5092, 0.9835, 0.9568], ["N", 0.1644, 0.338, 0.6734], ["O", 0.7647, 0.7005, 0.8657], ["Ti", 0.0203, 0.8946, 0.7981], ["Tb", 0.6853, 0.0813, 0.9195], ["Ti", 0.3275, 0.3434, 0.698], ["O", 0.3141, 0.4876, 0.718], ["O", 0.0031, 0.0328, 0.7796], ["Tb", 0.7717, 0.8957, 0.7614], ["O", 0.6474, 0.3328, 0.9599], ["Tb", 0.6556, 0.6275, 0.8199], ["O", 0.8696, 0.0217, 0.7191], ["Ti", 0.9171, 0.6768, 0.8607], ["O", 0.0743, 0.3904, 0.8555], ["N", 0.1609, 0.8598, 0.7824], ["Ti", 0.0356, 0.4945, 0.8858], ["Ti", 0.5856, 0.0438, 0.754], ["O", 0.2931, 0.9972, 0.7248], ["O", 0.3003, 0.2524, 0.7686], ["N", 0.8107, 0.6376, 0.9547], ["Ti", 0.9998, 0.6766, 0.6995], ["O", 0.5984, 0.408, 0.9028], ["N", 0.1841, 0.5477, 0.9101], ["Ti", 0.1391, 0.2187, 0.7996], ["O", 0.3035, 0.9187, 0.9075], ["O", 0.8492, 0.1865, 0.673], ["Tb", 0.6194, 0.7517, 0.8901], ["O", 0.9861, 0.4981, 0.9589], ["O", 0.0138, 0.1307, 0.9006], ["Ti", 0.6802, 0.0224, 0.6947], ["O", 0.2844, 0.9497, 0.8458], ["N", 0.4667, 0.1373, 0.7743], ["O", 0.278, 0.6389, 0.8205], ["N", 0.2988, 0.3727, 0.813], ["O", 0.0925, 0.6446, 0.8574], ["N", 0.8383, 0.5454, 0.8303], ["Ti", 0.3751, 0.8392, 0.9373], ["N", 0.6896, 0.3519, 0.6725], ["O", 0.5983, 0.4352, 0.7925], ["N", 0.2422, 0.1011, 0.8136]]}, "definitions": "The barrier for holes is the channel's valence edge less the insulator's, and that for electrons is the insulator's conduction edge less the channel's. By our own rule, the glass's valence edge passes over one filled level for every 20 anions, which in oxides usually puts it 0.2 to 0.7 eV under the highest, and with nitrogen can put it further. Its conduction edge passes over up to as many empty levels that are spread over fewer than ten atoms.", "run_times": ["r²SCAN and HSE06 on the channel's crystal in our DFT code (4 atoms): 11 s on 16 vCPUs (Intel Xeon).", "melt, quench and vibrations of the glass with PET-MAD, 6 runs (106 atoms): 1,986 to 2,286 s each on 4 vCPUs (AMD EPYC).", "r²SCAN relaxation of the glass in our DFT code, 6 runs (106 atoms): 221 to 423 s each on 16 vCPUs (Intel Xeon).", "levels of the glass in our DFT code, once with HSE06 and twice with dielectric-dependent PBE0, 6 runs (106 atoms): 435 to 721 s each on 16 vCPUs (Intel Xeon).", "melt and quench of the insulator on the channel with PET-MAD, 10 runs (282 atoms): 935 to 2,429 s each on 16 vCPUs (AMD EPYC, Intel Xeon).", "r²SCAN relaxation of the stack in our DFT code, 10 runs (372 atoms): 418 to 1,130 s each on 16 vCPUs (Intel Xeon)."]}